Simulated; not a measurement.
{"formula": "NiV2O6", "space_group": "P-1", "property": "dielectric response", "method": {"name": "PBEsol+U (U = 6.2 eV on Ni and 2.4 eV on V) perturbation theory, at 0 K, in its magnetic order", "program": "dft", "known_error": "In our tests of PBEsol on magnetic insulators, nearly all with a U, the electronic permittivity was typically 17% above the measured one (17 crystals, whose mean errors ran from 5 to 40%), and the static one typically 15% off, mostly too high, and at worst by about 43% (19, many measured at room temperature)."}, "notes": ["The indices and the reflectance, at normal incidence, hold well below the gap and above the vibrations, and the polarisability is by Clausius and Mossotti's relation. A single permittivity is a mean over directions, and the single index and the reflectance follow from the mean electronic permittivity. The principal indices are listed lowest first, and the birefringence is their spread.", "Tensors have x along a and y in the plane of a and b, and a Born tensor is that of the atom at its site's listed position, with a row for each direction of the field. An element's sites are numbered in the structure's order.", "The listed frequencies are harmonic, at Γ and transverse, with each degenerate set given once. Stability away from Γ wasn't calculated.", "The remaining notes are on the crystal's structure and ground state.", "In our tests on oxides of divalent Mn or Ni, the gap in r²SCAN with a U was mostly too narrow, by up to 1.8 eV.", "r²SCAN+U can choose the wrong magnetic order, or give one to a crystal that really has none."], "caution": "The crystal's structure or ground state is in some doubt; see the notes after the results.", "structure": {"cell": {"a": 4.793, "b": 7.142, "c": 8.793, "alpha": 102.13, "beta": 90.19, "gamma": 94.42}, "sites": [["Ni", "1a", 0, 0, 0], ["Ni", "2i", 0.0082, 0.0132, 0.6671], ["V", "2i", 0.1176, 0.5828, 0.7632], ["V", "2i", 0.4527, 0.7151, 0.107], ["V", "2i", 0.4545, 0.7145, 0.4688], ["O", "2i", 0.1109, 0.8236, 0.8013], ["O", "2i", 0.1699, 0.8476, 0.1402], ["O", "2i", 0.1691, 0.8458, 0.4807], ["O", "2i", 0.2079, 0.5252, 0.2541], ["O", "2i", 0.2948, 0.5237, 0.5852], ["O", "2i", 0.2946, 0.526, 0.9225], ["O", "2i", 0.3442, 0.1662, 0.3914], ["O", "2i", 0.3458, 0.1648, 0.9912], ["O", "2i", 0.3655, 0.2114, 0.7002]], "relaxed_in": "r²SCAN+U (U = 2.4 eV on Ni and 1 eV on V)", "starting_structure": "a measured one from the Crystallography Open Database"}, "values": {"static_permittivity": 15.7, "electronic_permittivity": 5.74, "ionic_permittivity": 9.97, "refractive_index": 2.4, "principal_refractive_indices": [2.297, 2.411, 2.476], "birefringence": 0.179, "reflectance_below_the_gap": 0.169, "electronic_polarisability_Å3_per_formula_unit": 14.3, "static_permittivity_tensor": [[17.3, 0.1, 0.2], [0.1, 11.4, -1.5], [0.2, -1.5, 18.4]], "electronic_permittivity_tensor": [[6.08, -0.18, -0.09], [-0.18, 5.36, -0.13], [-0.09, -0.13, 5.78]], "born_charges_e": [{"site": "Ni1", "mean": 2.64, "tensor": [[2.71, -0.16, 0.37], [-0.11, 2.92, 0.37], [-0.42, -0.36, 2.3]]}, {"site": "Ni2", "mean": 2.62, "tensor": [[2.97, -0.05, -0.22], [-0.17, 2.87, 0.04], [0.16, 0.44, 2.04]]}, {"site": "V1", "mean": 4.54, "tensor": [[4.83, -0.35, -0.07], [0.72, 4.0, -0.23], [0.15, -0.33, 4.78]]}, {"site": "V2", "mean": 5.09, "tensor": [[5.49, 0.24, -0.75], [-0.64, 3.81, -0.39], [0.88, 0.65, 5.99]]}, {"site": "V3", "mean": 4.93, "tensor": [[5.39, -0.22, 0.61], [-0.31, 4.26, -0.36], [-1.23, -1.25, 5.14]]}, {"site": "O1", "mean": -1.88, "tensor": [[-0.85, 0.8, 0.11], [0.42, -3.47, -0.46], [0.1, -0.28, -1.33]]}, {"site": "O2", "mean": -1.99, "tensor": [[-2.84, 1.24, 0.36], [1.35, -1.73, -0.24], [0.25, -0.25, -1.41]]}, {"site": "O3", "mean": -1.96, "tensor": [[-2.9, 1.29, 0.25], [1.33, -1.89, 0.04], [0.4, -0.15, -1.11]]}, {"site": "O4", "mean": -2.16, "tensor": [[-3.38, -1.63, -0.32], [-1.81, -1.77, -0.07], [-0.35, -0.08, -1.33]]}, {"site": "O5", "mean": -2.45, "tensor": [[-2.13, 0.44, 1.69], [0.07, -2.0, 0.64], [1.81, 0.75, -3.23]]}, {"site": "O6", "mean": -2.49, "tensor": [[-2.09, 1.04, -1.38], [0.8, -1.65, 0.09], [-1.65, -0.03, -3.71]]}, {"site": "O7", "mean": -1.54, "tensor": [[-1.96, -0.77, -1.18], [-0.5, -1.02, -0.34], [-0.86, -0.48, -1.62]]}, {"site": "O8", "mean": -1.64, "tensor": [[-2.08, -1.34, 0.81], [-0.88, -1.49, 0.49], [0.68, 0.7, -1.36]]}, {"site": "O9", "mean": -2.38, "tensor": [[-1.78, -0.62, -0.09], [-0.34, -1.38, 0.6], [-0.16, 0.49, -3.99]]}], "infrared_active_frequencies_cm-1": [107, 135, 139, 168, 176, 181, 186, 196, 222, 232, 234, 248, 260, 272, 293, 304, 307, 329, 337, 347, 358, 373, 376, 390, 408, 426, 450, 459, 516, 554, 587, 669, 690, 762, 782, 825, 858, 960, 990], "permittivity_that_each_adds": [0.06, 0.61, 0.69, 0.06, 0.29, 0.56, 0.05, 0.25, 0.65, 0.12, 0.61, 0.07, 0.42, 0.21, 0.71, 0.13, 0.69, 0.26, 0.01, 0.01, 0.04, 0.21, 0.05, 0.02, 0.06, 0.43, 0.02, 0.08, 0.23, 0.24, 0.68, 0.06, 0.48, 0.14, 0.31, 0.27, 0.06, 0.06, 0.06], "other_optical_frequencies_cm-1": [125, 135, 138, 147, 171, 179, 188, 193, 209, 218, 226, 235, 244, 258, 268, 299, 314, 318, 327, 339, 352, 362, 376, 406, 413, 423, 442, 469, 486, 539, 605, 712, 735, 800, 812, 829, 868, 963, 995], "highest_polar_longitudinal_frequency_cm-1": 1023}, "ground_state": {"method": "r²SCAN+U", "program": "dft", "energy_above_hull_meV_per_atom": 0, "magnetic_order": "ferromagnetic", "kind_of_order_is_decided_in_this_method": false}, "notes_on_the_results": {"notes": ["Perturbation theory here doesn't take r²SCAN+U with spin, so the crystal was relaxed again in PBEsol+U, with a U of 6.2 eV on Ni and 2.4 eV on V. These results are for that crystal, and the structure that is given is the one from which it began. The new cell is 0.1% larger, and its gap on the k-mesh is 2.18 eV.", "Of the 9.97 that the ions add to the mean permittivity, 0.71 comes from the vibration at 293 cm⁻¹ (kinetic energy 78% O and 18% V). The lowest vibration that adds 0.1 or more is at 135 cm⁻¹ (40% V, 35% O and 25% Ni), and adds 0.61. The polar vibrations' mean frequency, weighted by what each adds and taken over inverse squares, is 239 cm⁻¹.", "The lowest optical vibration's kinetic energy is 36% V, 35% Ni and 29% O, and the highest one's 79% O and 21% V.", "The structure's symmetry forbids piezoelectricity.", "The remaining notes are on the crystal's structure and ground state.", "The magnetic order is undecided, since the lowest states are too close to rank with confidence.", "The gap depends on the order: in r²SCAN+U and on the same k-points, another state, with opposed spins and no net moment, has a gap that is 0.09 eV wider."]}, "run_times": {"this_property": ["PBEsol+U single point, 2 runs (27 atoms, spin-polarised): 19 s (36 k-points) and 49 s (160 k-points) on 16 vCPUs (AMD EPYC).", "PBEsol+U relaxation (27 atoms, 36 k-points, spin-polarised, 6 steps): 50 s on 16 vCPUs (AMD EPYC).", "PBEsol+U single point with band energies, 3 runs (27 atoms, 160 k-points, spin-polarised): from 44 s (bands at 30 k-points) to 87 s (bands at 130 k-points) on 16 vCPUs (AMD EPYC), summing to 3.0 min.", "PBEsol+U DFPT Γ-point phonons, permittivity and Born charges with their ground state (27 atoms, 60 k-points, 160-point k-mesh for the field's response in a reduced basis, spin-polarised): 47 min on 32 vCPUs (AMD EPYC).", "Together these used 27 vCPU-hours."]}}